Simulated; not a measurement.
{"formula": "YMoO3", "space_group": "Pnma", "property": "orbital make-up of the electronic states", "method": {"name": "r²SCAN+U (U = 2.7 eV on Mo), with Löwdin's projections of the states", "program": "our DFT code", "known_error": "In our tests on eleven compounds of Cr to Ni, VASP's U, which acts on other orbitals than our DFT code's, gave the d states 1 to 9 points more of the valence edge, in one made the lowest empty state another band's, and moved the d states' centre up by up to 0.4 eV and the anion's p down by up to 0.6 in the five where those were compared, while another choice of orbitals often changes a share by 10 to 60% of itself."}, "notes": ["Our DFT code projects the states on free atoms' orbitals, made orthogonal by Löwdin's method, and our own script averages over energy, so counts and shares are approximate.", "A shell's centre is the mean energy of the middle 80% of its filled states, over all its element's atoms, and its marks are the means around their 10% and 90% points. Its count includes its share of the bonds, so a formally empty shell has one too.", "What a shell has below the lowest energy that is counted, as in the 2s bands of N, O and F, is left out, so its count can be short.", "Energies are from the valence-band top, and states are counted down to −12 eV. A shell may have gaps between its marks, so its centre is a mean and needn't be a level. Weight in a distant band can pull a mark far out, and the centre too.", "The U lowers the filled states of the shell that it acts on and raises the empty ones, so these figures depend on its size.", "The shares of the highest filled and the lowest empty state are means over any states that are degenerate with them. Those within 0.3 eV can differ, since a flatter band nearby can outweigh that state.", "The rest of the states lies in shells that aren't named, such as most elements' outer s, or in no orbital, as between the atoms. Most metals' empty p shells aren't projected on, so their neighbours' counts and shares take in part of that weight.", "The d shell of Y is wide enough to take in part of the neighbours' states, so its weight in the filled states can be too high.", "The remaining notes are on the crystal's structure and ground state.", "The gap in r²SCAN+U may be too narrow, but a U on Mo or W can also open a gap in a crystal that is really a metal.", "r²SCAN+U can choose the wrong magnetic order, or give one to a crystal that really has none."], "caution": "The crystal's structure or ground state is in some doubt; see the notes after the results.", "structure": {"cell": {"a": 5.802, "b": 7.851, "c": 5.432}, "sites": [["Y", "4c", 0.0679, 0.25, 0.4791], ["Mo", "4a", 0, 0, 0], ["O", "4c", 0.4348, 0.25, 0.6371], ["O", "8d", 0.1915, 0.5669, 0.6839]], "relaxed_in": "r²SCAN+U (U = 2.7 eV on Mo)", "starting_structure": "a calculated one from the Alexandria database"}, "values": {"filled_shells": {"Y 4d": {"electrons_per_atom": 1.2, "centre_eV": -4.26, "lower_mark_eV": -5.8, "upper_mark_eV": -2.0}, "Mo 4d": {"electrons_per_atom": 4.1, "centre_eV": -2.81, "lower_mark_eV": -5.8, "upper_mark_eV": -0.2}, "O 2p": {"electrons_per_atom": 5.0, "centre_eV": -3.84, "lower_mark_eV": -5.6, "upper_mark_eV": -1.9}}, "shares_within_0.3_eV_of_the_valence_band_top_percent": {"Mo 4d": 57, "O 2p": 38, "Y 4d": 2, "the rest": 2}, "shares_within_0.3_eV_of_the_conduction_band_bottom_percent": {"Mo 4d": 62, "Y 4d": 25, "O 2p": 8, "the rest": 5}, "shares_of_the_highest_filled_state_percent": {"Mo 4d": 53, "O 2p": 44, "Y 4d": 1, "the rest": 2}, "shares_of_the_lowest_empty_state_percent": {"Mo 4d": 50, "Y 4d": 37, "O 2p": 6, "the rest": 7}}, "ground_state": {"method": "r²SCAN+U", "program": "our DFT code", "energy_above_hull_meV_per_atom": 0, "magnetic_order": "antiferromagnetic"}, "notes_on_the_results": {"notes": ["The remaining notes are on the crystal's structure and ground state.", "Learned potentials relaxed some other structures of this formula and put them higher, and DFT didn't calculate them, so one may still be lower."]}, "run_times": {"this_property": ["Our DFT code, r²SCAN+U single point with density of states (20 atoms, 100 k-points, 700-point k-mesh for the density of states, spin-polarised): 84 s on 16 vCPUs (AMD EPYC)."]}}